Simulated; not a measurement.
{"formula": "La4IrGe3", "space_group": "Pmm2", "property": "magnetic moments under pressure", "method": {"name": "r²SCAN, from cells of slightly less and more volume with the shape and atoms relaxed, at 0 K", "program": "dft", "known_error": "In our tests of r²SCAN on three strongly magnetic metals, the net moment's fall with pressure was within 12% of the measured one in two of them, but three times too small in YFe₂, and in 29 crystals whose d ln m/d ln V was 1 or more, another meta-GGA found no magnetic order in half, and typically differed by a factor of two in the rest."}, "notes": ["The values leave out spin–orbit coupling."], "caution": "The crystal's structure or ground state is in some doubt; see the notes after the results.", "values": {"log_moment_slope_with_log_volume": 0.03, "hydrostatic_bulk_modulus_GPa": 70.7}, "structure": {"cell": {"a": 4.217, "b": 4.466, "c": 11.179}, "sites": [["La", "1a", 0, 0, 0], ["La", "1b", 0, 0.5, 0.4803], ["La", "1c", 0.5, 0, 0.7045], ["La", "1d", 0.5, 0.5, 0.2138], ["Ir", "1a", 0, 0, 0.2718], ["Ge", "1b", 0, 0.5, 0.7724], ["Ge", "1c", 0.5, 0, 0.4124], ["Ge", "1d", 0.5, 0.5, 0.922]], "relaxed_in": "r²SCAN", "starting_structure": "a calculated one from the Alexandria database"}, "ground_state": {"method": "r²SCAN", "program": "dft", "energy_above_hull_meV_per_atom": 86, "magnetic_order": "ferromagnetic", "kind_of_order_is_decided_in_this_method": false}, "notes_on_the_results": {"notes": ["With 2% less and more volume (steps of 0.02 in ln V), and the shape and atoms relaxed, in the same magnetic order, the pressure changes by +1.48 and −1.35 GPa, which is a bulk modulus of 70.7 GPa. Each 1% of volume changes a by 0.34%, b by 0.28% and c by 0.38%.", "The integral of the spin density's size, which is 0.13 μB per atom, changes by −0.08% when squeezed and by +0.06% when stretched, so d ln m/d ln V is 0.03. The net moment changes by −0.013 and +0.019 μB per formula unit.", "The remaining notes are on the crystal's structure and ground state.", "The magnetic order is undecided, since a rougher run with opposed spins, which are slight within the atomic spheres, ended near or below parallel spins and wasn't followed up. DFT often gives a metal weak moments that the real one lacks, so this one's may not be real."]}, "run_times": {"this_property": ["r²SCAN relaxation in a fixed cell, 6 runs (8 atoms, 432 k-points, spin-polarised): from 91 s (1 step) to 2.9 min (4 steps) on 16 vCPUs (Intel Xeon), summing to 14 min."]}}